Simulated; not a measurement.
{"formula": "CsErTa6Cl18", "space_group": "P-31c", "property": "refractive index and optical absorption", "method": {"name": "r²SCAN+rVV10 by independent particles, moved to HSE06's gap, without excitons, local fields, phonons or spin–orbit coupling", "program": "our DFT code", "known_error": "We have no test with 4f electrons held in the core, and in our tests on 54 other crystals with direct gaps over 1.2 eV, it missed the refractive index measured below the gap by 3% on average."}, "notes": ["The 4f electrons of Er are held in the core, so every transition from or to them is missing, and the real crystal can absorb light below these onsets.", "The onsets share the error of HSE06's gap. We have no test on such crystals, and in our tests on other compounds of early transition metals HSE06 was usually wider than the measured gap, mostly an edge of absorption, by 0.4 to 1.0 eV.", "The remaining notes are on the crystal's structure and ground state.", "Er is calculated as trivalent, with its 4f electrons held in the core, so their moment and levels are left out. Its PAW file is pslibrary's, regenerated with an added f projector that was set by agreement with VASP.", "The gap of a halide in r²SCAN+rVV10 is typically 25 to 35% too narrow, by our tests.", "With spin–orbit coupling a gap in r²SCAN+rVV10 is usually too narrow, so it needn't be nearer the real one than the gap without.", "The ground state's values with spin–orbit coupling are our DFT code's without it, plus the changes that VASP finds in r²SCAN, since our DFT code can't add it with our PAW files that hold 4f electrons in the core."], "caution": "Some of these results are doubtful; see the notes after them.", "values": {"refractive_index_at_long_wavelengths": 2.4, "electronic_permittivity": 5.74, "refractive_index_at_589_nm": 2.53, "refractive_index_at_589_nm_by_polarisation": {"across c": 2.81, "along c": 1.87}, "birefringence_at_long_wavelengths": 0.023, "birefringence_at_589_nm": 0.945, "abbe_number": null, "onset_of_direct_absorption_at_1_per_μm_eV": 1.85, "onset_above_band_gap_eV": 0.05, "onset_of_direct_absorption_at_10_per_μm_eV": 1.89, "direct_absorption_at_589_nm_per_μm": 33, "efficiency_of_an_ideal_solar_cell_0.5_μm_thick_by_direct_absorption_percent": 17.9}, "structure": {"cell": {"a": 9.167, "c": 17.123}, "sites": [["Cs", "2c", "1/3", "2/3", 0.25], ["Er", "2d", "2/3", "1/3", 0.25], ["Ta", "12i", 0.0395, 0.1967, 0.568], ["Cl", "12i", 0.0463, 0.237, 0.3376], ["Cl", "12i", 0.0853, 0.4504, 0.6614], ["Cl", "12i", 0.1438, 0.4241, 0.0012]], "relaxed_in": "r²SCAN+rVV10", "starting_structure": "a calculated one from the Materials Project"}, "ground_state": {"method": "r²SCAN+rVV10", "program": "our DFT code", "energy_above_hull_meV_per_atom": 0, "magnetic_order_without_4f_moments": "none"}, "notes_on_the_results": {"notes": ["Every transition is moved up by 0.41 eV, which makes the least direct gap 1.80 eV, as in HSE06. That is also its band gap.", "The transition across r²SCAN+rVV10's least direct gap, at Γ, is forbidden or nearly so: its Kane energy 2|p|²/m is under 0.01 eV. The first transition at that point whose mean Kane energy is 1 eV or more lies 1.75 eV higher. But absorption is strong just above that gap, so the transition across the least direct gap doesn't describe the edge.", "The polarisations' onsets lie close together: their spread, from where one reaches 1 per μm to where all do, is 0.01 eV.", "Up to 9 eV, the mean ε₂, smoothed by 0.1 eV, has peaks of 7.4 at 2.1 eV, 9.0 at 3.7 eV, 11 at 5.8 eV and 4.6 at 6.9 eV.", "Light of 589 nm lies above the direct gap, so the index there is the real part of a complex one, which we haven't tested and which can change fast with the wavelength. The mean index doesn't rise from 656 nm to 486, where it is 3.77 and 1.89, so it has no Abbe number.", "Sunlight (AM1.5G) offers 19.8 mA/cm² above the band gap of 1.80 eV, of which a film 500 nm thick on a mirror, with no reflection at its front, absorbs 13.1. With only the radiative loss of a perfect absorber with that gap, a film's efficiency would be 17.9%.", "Spin–orbit coupling, which is left out, narrows the least direct gap by an estimated 0.12 eV, and may move the onsets by as much.", "The remaining notes are on the crystal's structure and ground state.", "The ground state's band edges weren't searched for again with spin–orbit coupling, so its gap with that may be too wide."]}, "run_times": {"this_property": ["Our DFT code, HSE06 single point with band energies (52 atoms, 4 k-points, bands at 2 k-points): 4.4 min on 32 vCPUs (Intel Xeon).", "Our DFT code, r²SCAN+rVV10 single point with independent-particle optics (52 atoms, 18 k-points, 521 bands, k·p interpolation between the k-points): 3.2 min on 16 vCPUs (Intel Xeon).", "Our DFT code, r²SCAN+rVV10 single point with independent-particle optics (52 atoms, 18 k-points, 1 k-point for the optics, 145 empty bands): 64 s on 16 vCPUs (AMD EPYC).", "Together these used 3.5 vCPU-hours."]}}